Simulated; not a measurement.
{"material": "amorphous Si₇₇Ca₂₃ oxide", "nominal_atomic_percent": {"Ca": 8.3, "O": 63.9, "Si": 27.8}, "how_its_cells_were_made": "The learned potential PET-MAD-S 1.6 cooled 6 melts of about 101 atoms (starting temperature 3800 to 4300 K) at 83 to 94 K/ps, with its pressure corrected to DFT's, to 45% of their starting temperature, and then to 300 K in a few ps. VASP, in r²SCAN+rVV10 without spin, then relaxed each glass's atoms and volume at 0 K. Springs kept the hot anions from pairing. So fast a quench leaves more disorder than a real glass has, and the composition may really crystallise or unmix.", "cell": "Number 3 of 6. One cell's values scatter about the glass's.", "atoms_in_the_cell": {"Ca": 8, "O": 64, "Si": 28}, "structure": {"method": "A learned potential's quench, last relaxed in r²SCAN+rVV10 by our DFT code.", "cubic_cell_side_angstrom": 11.226, "positions_angstrom": {"Ca": [[1.07, 4.01, 4.71], [4.42, 0.91, 0.08], [8.96, 9.24, 0.29], [4.7, 9.61, 6.19], [3.58, 3.95, 2.33], [6.93, 3.92, 2.96], [0.28, 5.73, 7.14], [5.28, 9.88, 2.57]], "O": [[0.81, 10.25, 1.23], [6.48, 9.39, 0.75], [1.45, 4.28, 2.44], [5.71, 8.96, 9.44], [10.31, 7.9, 10.44], [9.74, 1.77, 4.89], [3.14, 2.78, 4.17], [3.64, 2.26, 6.74], [10.5, 3.08, 2.79], [5.67, 2.35, 5.08], [4.33, 7.27, 4.92], [7.94, 10.35, 9.53], [8.27, 5.78, 3.77], [5.87, 0.88, 1.95], [7.99, 6.31, 6.26], [1.25, 3.46, 6.94], [2.08, 3.84, 9.77], [3.73, 7.02, 2.38], [6.59, 6.01, 8.43], [2.05, 1.24, 8.51], [0.37, 7.89, 6.8], [7.69, 3.9, 5.25], [1.59, 9.88, 8.09], [4.57, 4.63, 9.39], [4.77, 7.44, 0.03], [2.34, 10.65, 10.4], [7.71, 1.7, 6.61], [3.05, 7.88, 7.06], [5.09, 5.05, 3.56], [1.55, 11.17, 3.56], [8.68, 10.7, 5.48], [6.17, 1.11, 10.11], [3.08, 5.54, 0.26], [8.79, 1.58, 9.58], [7.67, 8.37, 7.82], [8.49, 7.3, 1.71], [9.27, 6.33, 8.48], [2.27, 8.16, 0.44], [11.15, 0.24, 9.58], [6.23, 7.44, 3.12], [10.38, 0.45, 2.65], [10.2, 4.93, 5.48], [9.18, 5.55, 11.01], [10.92, 2.86, 9.03], [2.12, 5.8, 5.6], [6.11, 3.66, 7.41], [0.03, 3.61, 0.26], [7.33, 7.31, 10.71], [6.16, 10.54, 7.43], [3.49, 10.35, 1.4], [3.92, 3.09, 0.28], [1.2, 1.71, 1.61], [2.17, 9.69, 5.6], [8.17, 1.92, 2.72], [6.94, 5.16, 1.2], [6.22, 9.8, 4.65], [1.45, 1.04, 5.97], [3.79, 0.35, 4.96], [10.06, 0.92, 7.34], [0.11, 5.46, 9.56], [8.2, 0.39, 0.54], [4.43, 5.63, 6.96], [7.88, 10.58, 2.89], [8.46, 8.43, 4.13]], "Si": [[7.43, 0.62, 1.96], [0.72, 0.28, 2.24], [7.64, 0.62, 10.2], [4.86, 6.62, 3.51], [7.87, 6.79, 7.8], [3.42, 7.04, 0.77], [9.7, 1.77, 3.29], [0.48, 3.92, 9.97], [7.86, 7.26, 3.21], [5.41, 4.98, 8.06], [6.76, 2.9, 6.17], [10.04, 6.44, 9.94], [3.41, 6.55, 6.12], [2.18, 11.19, 5.02], [7.91, 6.2, 0.55], [7.78, 9.9, 4.4], [6.04, 8.33, 10.89], [1.64, 8.77, 6.9], [4.07, 2.01, 5.2], [8.68, 5.23, 5.28], [6.86, 9.63, 8.48], [9.03, 0.93, 6.11], [1.44, 11.09, 9.11], [3.47, 4.25, 10.51], [2.04, 2.11, 7.11], [10.22, 1.41, 8.89], [2.25, 9.79, 0.58], [0.53, 3.22, 1.73]]}}, "density": {"method": "The volume that VASP's r²SCAN+rVV10 gave after the learned potential's quench.", "known_error": "It was 4% from the measured density (root mean square) in 45 oxide glasses and dense films.", "g_per_cm3": 2.5}, "thermal_conductivity": {"method": "Calculated by the harmonic theory of Allen and Feldman, in r²SCAN+rVV10 without spin, by our plane-wave PAW DFT code. That relaxed the cell's atoms again at its volume, to 0.003 eV/Å, and found its force constants by perturbation theory, at 500 eV and Γ. They were interpolated to 4×4×4 wavevectors, with the long-ranged forces of the Born charges. A mode's diffusivity sums its couplings to the others by the heat flux, and we gave that sum's delta function a Gaussian's standard deviation of 1.4 meV, which is four spacings of the lower half of the modes. The modes have Bose–Einstein statistics, and the structure is frozen at every temperature. Anharmonicity, the long free paths of sound waves, any electrons' heat and a film's interfaces are left out.", "known_error": "It usually reads low, and it failed its check on films. For about 55 bulk oxide glasses at room temperature, it gave a median 0.8 of the measured value, and 0.65 to 1.1 for eight in ten. About a quarter of those were measured as diffusivities, which we multiplied by our own heat capacities. For 19 oxide and nitride films the median was 0.8 too, but that range was 0.5 to 1.6, and it predicted the changes between one laboratory's films no better than assuming none. In–Zn and In–Ga–Zn oxides read 0.45 to 0.75, and no oxide of Hf or Zr could be checked. Other temperatures are nearly unchecked, and the cold values can be much lower still, as Si₃N₄'s was at 100 K.", "at_300_k_w_per_m_k": 0.846, "along_x_y_and_z_at_300_k_w_per_m_k": [0.733, 0.819, 0.985], "by_temperature_w_per_m_k": {"100 K": 0.425, "150 K": 0.589, "200 K": 0.703, "250 K": 0.784, "300 K": 0.846, "400 K": 0.93, "500 K": 0.983, "600 K": 1.02}}, "dielectric_response": {"method": "Perturbation theory in r²SCAN+rVV10 by our DFT code, on a shifted 2×2×2 mesh, with the ions' part from the harmonic modes at Γ. One soft mode can dominate that part in a cell.", "known_error": "These weren't themselves checked against measurements. In 356 oxide cells both constants were a median 2% above those of a method in VASP, whose static constant erred by about 25% against measured oxides. That one was 1.6 to 1.8 times too high for five of nine films with much La or Zr, and only 0.4 to 0.6 of the four highest measured constants, those of Nb₂O₅, SrTa₂O₆, LaLuO₃ and a bismuth borate.", "electronic_dielectric_constant": 2.38, "static_dielectric_constant": 5.5, "mean_born_charges_e": {"Ca": 2.31, "O": -1.68, "Si": 3.18}}, "run_times": ["r²SCAN+rVV10 relaxation, perturbation theory with a field and Allen–Feldman sums in our DFT code (100 atoms): 406 s on 16 vCPUs (AMD EPYC)."]}